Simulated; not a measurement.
{"formula": "Ca3Al2O6", "space_group": "I4/mmm", "property": "point defect", "of": {"defect": "Cl on O's site", "site": ["O", "4e", 0, 0, 0.3031]}, "method": {"name": "HSE06 supercell at one k-point, with the atoms held where r²SCAN left them after a search in PBEsol, and corrected for its size", "program": "VASP 6.6.1, with our DFT code for the band gap and the permittivities, and pydefect 0.10.1 for the correction"}, "notes": ["Charges from +1 to −1 were calculated, in a supercell of 99 atoms whose images lie 11.0 Å apart. There, at one mean-value k-point, away from Γ, VASP relaxed eleven defect structures with PBEsol, and then, with r²SCAN, the best at each charge that the defect held. A relaxation stops, often at its first step in the second functional, once it is predicted to gain under 4 meV more in the first or 8 meV in the second, and that gain is counted. One that runs out of steps may have up to 50 meV left. The size correction (after Kumagai and Oba) uses a static permittivity of 12.1 to 17.3 by axis. Of two sites it is on the one that is lowest at a charge of +1, by 1.54 eV in PBEsol. Its other charges were started only there, and on another site its levels may differ.", "Only the nearest neighbours are listed, so longer bonds may be left out.", "The remaining notes are on the crystal's structure and ground state.", "The gap in r²SCAN is typically 20 to 30% too narrow, by our tests."], "caution": "Some of these results are doubtful; see the notes after them.", "values": {"host_band_gap_eV": 4.21, "stable_charges": [1, 0, -1], "transition_levels": [{"charges": "+1/0", "above_valence_band_eV": 3.12, "below_conduction_band_eV": 1.09}, {"charges": "0/-1", "above_valence_band_eV": 3.52, "below_conduction_band_eV": 0.69}]}, "structure": {"cell": {"a": 3.655, "c": 18.892}, "sites": [["Ca", "2a", 0, 0, 0], ["Ca", "4e", 0, 0, 0.1829], ["Al", "4e", 0, 0, 0.3975], ["O", "4e", 0, 0, 0.3031], ["O", "8g", 0, 0.5, 0.0832]], "relaxed_in": "r²SCAN", "starting_structure": "a calculated one from the Open Quantum Materials Database"}, "ground_state": {"method": "r²SCAN", "program": "our DFT code", "energy_above_hull_meV_per_atom": 42, "magnetic_order": "none"}, "notes_on_the_results": {"notes": ["VASP then ran HSE06 on three of the defect's structures and on the perfect cell, with the atoms held. Those are the states that were stable in r²SCAN or might become so, and the hybrid hasn't tested any other charge. The valence-band top is the perfect cell's highest level, moved by r²SCAN's step from its k-point to the true top, and the gap of 4.2 eV is HSE06's by our DFT code.", "As the Fermi level rises through the gap, the defect's charge goes from +1 to 0, then −1. (+1/0) lies 3.12 eV above the valence-band top and 1.09 eV below the conduction-band bottom. (0/−1) lies 3.52 eV above the valence-band top and 0.69 eV below the conduction-band bottom.", "Counting from the valence-band top, the study from r²SCAN's energies, in the same gap, has (+1/0) at 3.08 eV; (0/−1) at 3.59 eV.", "At a charge of +1, it has 1 Al at 2.22 Å and 5 Ca at 2.51 to 2.79 Å, where O had 1 Al at 1.78 Å and 5 Ca at 2.27 to 2.60 Å. At a charge of 0, with one unpaired electron, it has 1 Al at 2.36 Å and 5 Ca at 2.52 to 2.76 Å, where O had 1 Al at 1.78 Å and 5 Ca at 2.27 to 2.60 Å. At a charge of −1, it has 5 Ca at 2.52 to 2.74 Å, 1 Al at 2.52 Å and 4 O at 2.90 Å, where O had 1 Al at 1.78 Å, 5 Ca at 2.27 to 2.60 Å and 4 O at 2.82 Å.", "Not every starting structure settled in the search for a distortion that traps an electron at a charge of +1, so a lower state at a charge of 0 may have been missed.", "HSE06 often makes so wide a gap too narrow, by a few tenths of an eV or, in the widest, by over 2 eV, so levels may lie further from one edge or both than is given, and one just inside the true gap may be missed."], "on_the_method": {"known_error": "Twenty donors' levels were 0.13 eV from measured ones on average, but the eight deeper than 0.1 eV were 0.3 off and the worst 1.2."}}, "run_times": {"this_property": ["Our DFT code, r²SCAN single point (11 atoms, 100 k-points): 6 s on 4 vCPUs (Intel Xeon Platinum 8488C).", "Our DFT code, HSE06 single point with band energies (11 atoms, 49 k-points, bands at 1 k-point): 10 s on 16 vCPUs (AMD EPYC).", "Our DFT code, r²SCAN single point with band energies (11 atoms, 144 k-points, bands at 4 k-points): 5 s on 4 vCPUs (Intel Xeon 6975P-C).", "Our DFT code, r²SCAN DFPT Γ-point phonons, permittivity and Born charges with their ground state (11 atoms, 100 k-points, further k-points of its own for the field's response): 15 s on 16 vCPUs (AMD EPYC).", "pydefect, finite-size charge corrections, 12 runs: 2 to 4 s each on 4 vCPUs, summing to 27 s.", "Its runs, timed or not, include those on the perfect crystal, and the semilocal search for the defect's structures."]}}